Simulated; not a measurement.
{"formula": "HfCu4Zn8", "space_group": "I4/mmm", "property": "electric field gradients and quadrupole couplings", "method": {"name": "r²SCAN", "program": "dft", "known_error": "In our tests on 74 crystals, 83 quadrupole couplings of various elements lay typically 10% from the measured ones, and within 25% four times in five, though small ones can be far off."}, "notes": ["The gradients are for atoms at rest. Vzz is the tensor's principal value of largest size. A coupling is the size of eQVzz/h, for the isotope's tabulated quadrupole moment Q (Stone, IAEA, INDC(NDS)-0833, 2021). A site's number counts its element's sites in the structure's order.", "Spin–orbit coupling is left out, which can move the gradients at and beside Hf. In our tests it moved some heavy elements' by next to nothing, and Bi's in Bi₂Se₃ by over half."], "caution": "Some of these results are doubtful; see the notes after them.", "structure": {"cell": {"a": 8.53, "c": 4.867}, "sites": [["Hf", "2a", 0, 0, 0], ["Cu", "8f", 0.25, 0.25, 0.25], ["Zn", "8i", 0.3452, 0, 0], ["Zn", "8j", 0.2864, 0.5, 0]], "relaxed_in": "r²SCAN", "starting_structure": "a calculated one from the Alexandria database"}, "values": {"sites": {"Hf": {"Vzz_1e21_V_per_m2": 7.66, "asymmetry": 0.0, "isotope": "177Hf", "quadrupole_coupling_size_MHz": 624, "highest_NQR_line_MHz": 134}, "Cu": {"Vzz_1e21_V_per_m2": 1.75, "asymmetry": 1.0, "isotope": "63Cu", "quadrupole_coupling_size_MHz": 9.33, "highest_NQR_line_MHz": 5.38}, "Zn1": {"Vzz_1e21_V_per_m2": 2.73, "asymmetry": 0.45, "isotope": "67Zn", "quadrupole_coupling_size_MHz": 8.04, "highest_NQR_line_MHz": 2.33}, "Zn2": {"Vzz_1e21_V_per_m2": 3.68, "asymmetry": 0.83, "isotope": "67Zn", "quadrupole_coupling_size_MHz": 10.9, "highest_NQR_line_MHz": 2.95}}}, "ground_state": {"method": "r²SCAN", "program": "dft", "energy_above_hull_meV_per_atom": 7, "magnetic_order": "none"}, "notes_on_the_results": {"notes": ["At Cu, a coarser mesh of k-points changes the gradient by 6%.", "By Löwdin's projections, Cu's d orbitals hold 9.80 electrons, and dxy + dx²−y² − (dxz + dyz)/2 − dz² is −0.02, with z along the axis of Vzz. These counts move charge from anions to cations, so they compare only between sites with like neighbours, and to about 0.03 electron. A positive imbalance makes Vzz more positive, but uneven p orbitals, which aren't counted, often outweigh it.", "At Hf, Zn1 and Zn2, a coarser mesh of k-points may change the gradient by up to a quarter, or by 0.04 × 10²¹ V/m² where it is small.", "Where the asymmetry is near 1, Vzz's sign and axis say little."]}, "run_times": {"this_property": ["r²SCAN single point with electric field gradients (13 atoms, 1,215 k-points): 18 s on 16 vCPUs (AMD EPYC).", "r²SCAN single point with electric field gradients (13 atoms, 500 k-points): 30 s on 4 vCPUs (Intel Xeon).", "r²SCAN single point (13 atoms, 500 k-points): 43 s on 4 vCPUs (AMD EPYC).", "Together these used 9.7 vCPU-minutes."]}}